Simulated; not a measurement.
{"formula": "Ce3Br7Cl", "space_group": "P3m1", "property": "magnetic ground state among collinear orders", "method": {"name": "r²SCAN+rVV10", "program": "dft", "known_error": "On compounds of Ce, Yb and the actinides in our tests, it told rightly whether a magnet has a net moment or is an antiferromagnet in 29 of 41, and gave moments to 30 of 43 that have no magnetic order. Its competing phases and elements may have used any of our builds. Put on one zero, their energies agreed within 0.13 meV per atom in nine of ten, but about one magnetic run in fifty ended in another state."}, "notes": ["The moments are spins alone, and a site's is that within a sphere whose radius is about 0.4 of its atom's shortest bond.", "The polarisation is averaged over about 0.1 eV.", "r²SCAN leaves the 4f electron of trivalent Ce at the Fermi level, which can make an insulator a metal. A partly filled 4f shell has several states in r²SCAN, and a calculation can end in one that is up to 0.1 eV per atom above the lowest.", "Without a U, r²SCAN+rVV10 can turn an insulating oxide or halide with moments into a metal.", "r²SCAN+rVV10 can give a metal moments that are too large, or that the real one lacks, and can choose the wrong order.", "The moment on Ce is the spin alone, without the orbital moment, which opposes the spin and is usually larger."], "caution": "Some of these results are doubtful; see the notes after them.", "structure": {"cell": {"a": 8.783, "c": 6.159}, "sites": [["Ce", "3d", 0.1679, 0.8321, 0], ["Br", "1a", 0, 0, 0.2663], ["Br", "3d", 0.492, 0.508, 0.2621], ["Br", "3d", 0.8377, 0.1623, 0.7503], ["Cl", "1b", "1/3", "2/3", 0.7667]], "relaxed_in": "r²SCAN+rVV10", "starting_structure": "a calculated one from the Alexandria database"}, "values": {"magnetic_order": "ferromagnetic", "kind_of_order_is_decided_in_this_method": false, "net_moment_μB_per_formula_unit": 4.0, "magnetisation_T": 0.11, "site_moments_μB": {"Ce": 1.28}, "spin_polarisation_at_fermi_level_percent": 100, "whole_band_gap_of_the_insulating_spin_eV": 4.34, "list_of_orders": [{"order": "spins opposed in 2/3 of the Ce–Ce pairs at 4.35 Å, 2/3 at 4.42 Å and none at 6.16 Å", "energy_meV_per_magnetic_atom": -18.0}, {"order": "spins opposed in none of the Ce–Ce pairs at 4.35 Å, 2/3 at 4.42 Å and all at 6.16 Å", "energy_meV_per_magnetic_atom": -15.7}, {"order": "spins opposed in 2/3 of the Ce–Ce pairs at 4.35 Å, none at 4.42 Å and all at 6.16 Å", "energy_meV_per_magnetic_atom": -15.1}, {"order": "spins opposed in none of the Ce–Ce pairs at 4.35 Å, none at 4.42 Å and all at 6.16 Å", "energy_meV_per_magnetic_atom": -7.5}, {"order": "parallel spins", "energy_meV_per_magnetic_atom": 0}]}, "ground_state": {"method": "r²SCAN+rVV10", "program": "dft", "energy_above_hull_meV_per_atom": 99}, "notes_on_the_results": {"notes": ["By their coarse meshes of k-points, the list's energies can be several meV off.", "The magnetic order is undecided, since the runs disagree on how the lowest states rank. The values are for one of them.", "This is the lowest state found from 14 collinear starts. The list's distances and energies, per Ce, are from rougher runs with fewer k-points, on the structure relaxed from parallel spins. With the two compared states relaxed and with the full k-points, the lowest of them no longer lies lower. The list leaves out further states, from −5.8 up.", "The ground state's Fermi level lies less than 0.1 eV above a gap of about 0.6 eV, with 1 electron between them for every 11 atoms. It is a half-metal, with its gap in the minority spin."]}}